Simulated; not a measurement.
{"material": "Pnma YScO₃(100) on Fm-3m Ir(100)", "what": "A dielectric film's permittivity, and the inverse capacitance of its ideal interface, calculated in r²SCAN+rVV10", "check_against_measurements": "The interface capacitance from this method failed its check against measurements, so it is only an ideal, abrupt interface's and shouldn't be taken for a real device's. On six measured capacitors it did worse than guessing, being about 60 m²/F too low for two of amorphous Al₂O₃, for which sapphire stood in, and from 7 too low to 9 too high for the others. The permittivities were far better than guessing, but also missed the bars that were set beforehand: the static one through a few crystals with soft modes, and the electronic one narrowly.", "cell": {"method": "Both lattices are from r²SCAN+rVV10 in VASP, and the electrode is strained to fit the film. This is the pair's smallest fit, whose faces needn't be those that would grow. The learned potential PET-MAD, with D3's dispersion, relaxed 32 placings and chose the endings and how the two lie. r²SCAN+rVV10 in our DFT code then relaxed the stack to 0.01 eV/Å, within any symmetry that it nearly had, and with the electrode's last 3 Å held where that potential left it. The DFT runs have no spin. It wasn't searched for unstable modes, and nothing tests whether the two would react.", "film": {"bulk_lattice_lengths_A": [5.715, 7.888, 5.417], "atoms": 90, "thickness_between_outer_atoms_A": 24.6, "plane_at_the_interface_before_relaxing": "2 O"}, "electrode": {"bulk_lattice_lengths_A": [3.833, 3.833, 3.833], "atoms": 30, "thickness_between_outer_atoms_A": 7.8, "plane_at_the_interface_before_relaxing": "6 Ir", "strain_in_the_plane": "−0.1% and −3.0%"}, "shortest_distance_across": "2.05 Å, from the electrode's Ir to the film's O"}, "definitions": "The permittivity is along the film's normal. For a film of thickness t, 1/C per area is t/(ε ε₀) plus this one interface's inverse capacitance, and a capacitor's other interface adds its own. t counts from where the film would begin if all its atoms had the density of its middle, and each Å by which that plane is moved into the film adds 11.29/ε m²/F. A negative value only means that the film acts thinner than t. The added oxide thickness is the same quantity in Å of SiO₂. The electrode's imperfect screening is included. A small part of that, the Fermi level's rise within its bands, was worked out from its levels outside the program. Here t counts from 1.15 Å above the electrode's highest atom. Our DFT code's own output counts t from the input's dielectric_boundary, midway between the two sides, and lacks that small part, so it prints another value.", "with_relaxed_ions": {"method": "r²SCAN+rVV10, on 5×4 k-points with 0.15 eV of Gaussian smearing. A charged sheet over the film draws in 3×10¹² electrons per cm², and the values come from a straight line through the potential's change in the film. The ions relax in its field, at 0 K, with the film free along its normal and in shear but clamped in its plane. Constant forces cancel those that the first relaxation left.", "program": "Our DFT code (PAW, 500 eV)", "known_error": "The permittivity was a median of 4% from measurements at room temperature, on 39 crystals, but four of the five measured above 30 came out 18 to 110% too high. The inverse capacitance failed its check, and in trials on about 40 stacks a thicker film, a tighter relaxation or an electrode's finer k-mesh moved it by up to 0.8 m²/F, but for one that then fell into another structure.", "errors_from_the_lines_bend_and_any_leak_alone": {"permittivity": 0.05, "inverse_capacitance_m2_per_F": 0.02}, "static_permittivity": 20.2, "inverse_interface_capacitance_m2_per_F": 0.2, "added_oxide_thickness_A": 0.1}, "with_frozen_ions": {"method": "r²SCAN+rVV10, on 5×4 k-points with 0.15 eV of Gaussian smearing. A charged sheet over the film draws in 3×10¹² electrons per cm², and the values come from a straight line through the potential's change in the film. The ions are frozen.", "program": "Our DFT code (PAW, 500 eV)", "known_error": "The permittivity was 5% too high on average, against 36 measured crystals. This inverse capacitance wasn't compared with measurements. A k-mesh twice as fine moved it by up to 0.3 m²/F on ten electrodes. VASP repeated it within 0.5 on five of the six stacks that had a value in both codes.", "errors_from_the_lines_bend_and_any_leak_alone": {"permittivity": 0.004, "inverse_capacitance_m2_per_F": 0.03}, "electronic_permittivity": 4.43, "inverse_interface_capacitance_m2_per_F": -0.6, "added_oxide_thickness_A": -0.2}, "bulk_crystal": {"method": "The dielectric response of the film's bulk crystal in r²SCAN+rVV10, along the film's normal, at 0 K and in a fixed cell", "program": "our DFT code", "known_error": "Against measurements, the electronic value was 5% too high on average (41 crystals). The static one was a median of 5% off (43), but up to 60% too high where a mode is soft, and over three times too high in rutile.", "warnings": ["Some of these results are doubtful; see the notes after them."], "pressure_at_this_lattice_GPa": -0.9, "static_permittivity": 20.6, "electronic_permittivity": 4.44, "notes_on_the_results": {"warnings": ["The static dielectric tensor may be off by 0.1% because a polar mode is soft. Rerun with .accuracy('high') and without any SCF tolerance, then compare the two tensors."]}}, "structure": {"about": "As relaxed above. The first 90 atoms are the film's.", "cell_in_the_plane_A": [[5.417, 0.0], [0.0, 7.888]], "symbols": "O O Y O Sc Sc O Y O O O O Y O Sc Sc O Y O O O O Y O Sc Sc O Y O O O O Y O Sc Sc O Y O O O O Y O Sc Sc O Y O O O O Y O Sc Sc O Y O O O O Y O Sc Sc O Y O O O O Y O Sc Sc O Y O O O O Y O Sc Sc O Y O O Ir Ir Ir Ir Ir Ir Ir Ir Ir Ir Ir Ir Ir Ir Ir Ir Ir Ir Ir Ir Ir Ir Ir Ir Ir Ir Ir Ir Ir Ir", "positions_A": "3.43 3.81 39.93; 3.43 0.15 39.93; 2.80 5.93 39.26; 0.58 1.98 39.49; 5.25 0.13 39.07; 5.25 3.83 39.07; 4.92 5.93 38.93; 2.66 1.98 38.91; 1.56 4.49 37.98; 1.56 7.36 37.98; 4.39 3.44 37.33; 4.39 0.52 37.33; 0.14 5.93 36.67; 1.97 1.98 36.65; 2.66 0.03 36.30; 2.66 3.93 36.30; 3.37 5.93 36.07; 5.29 1.98 35.88; 1.03 4.49 35.15; 1.03 7.36 35.15; 3.72 3.43 34.54; 3.72 0.54 34.53; 2.58 5.93 33.82; 0.68 1.98 33.74; -0.02 0.00 33.42; -0.02 3.96 33.42; 4.69 5.93 33.12; 2.80 1.98 33.06; 1.66 4.50 32.33; 1.66 7.36 32.33; 4.37 3.42 31.68; 4.37 0.54 31.68; 0.09 5.93 30.94; 1.99 1.98 30.90; 2.69 0.01 30.58; 2.69 3.96 30.58; 3.39 5.93 30.26; 5.29 1.98 30.22; 1.01 4.49 29.48; 1.01 7.37 29.48; 3.72 3.42 28.84; 3.72 0.54 28.83; 2.58 5.93 28.09; 0.68 1.98 28.05; -0.02 0.01 27.73; -0.02 3.95 27.73; 4.70 5.93 27.41; 2.79 1.98 27.37; 1.65 4.49 26.63; 1.65 7.37 26.63; 4.36 3.42 25.99; 4.36 0.54 25.98; 0.08 5.93 25.24; 1.99 1.98 25.21; 2.69 0.01 24.88; 2.69 3.95 24.88; 3.38 5.93 24.56; 5.29 1.99 24.52; 1.01 4.48 23.78; 1.01 7.36 23.77; 3.72 3.41 23.15; 3.71 0.54 23.13; 2.57 5.93 22.39; 0.68 1.98 22.35; -0.03 0.01 22.03; -0.03 3.96 22.04; 4.69 5.93 21.71; 2.79 1.99 21.67; 1.65 4.49 20.93; 1.64 7.36 20.91; 4.33 3.41 20.33; 4.34 0.53 20.29; 0.09 5.94 19.53; 2.00 1.98 19.46; 2.68 7.89 19.18; 2.68 3.97 19.20; 3.39 5.93 18.85; 5.27 1.99 18.83; 1.01 4.51 18.09; 1.02 7.35 18.02; 3.82 3.42 17.52; 3.74 0.48 17.44; 2.58 5.96 16.73; 0.58 1.96 16.72; 5.37 0.03 16.23; -0.02 3.96 16.28; 4.69 5.95 15.92; 2.69 2.02 16.18; 1.90 4.12 15.65; 1.79 7.53 15.32; 4.45 6.21 6.00; 0.39 4.90 7.86; 4.45 6.21 9.83; 0.40 4.91 11.78; 4.47 6.18 13.76; 4.45 3.58 6.00; 0.39 2.27 7.86; 4.45 3.58 9.81; 0.41 2.27 11.79; 4.46 3.55 13.60; 4.45 0.95 6.00; 0.39 7.53 7.86; 4.45 0.95 9.83; 0.37 7.52 11.76; 4.45 0.96 13.64; 1.74 6.21 6.00; 3.10 4.90 7.86; 1.75 6.21 9.80; 3.11 4.91 11.79; 1.76 6.20 13.61; 1.74 3.58 6.00; 3.10 2.27 7.86; 1.74 3.59 9.83; 3.08 2.26 11.77; 1.76 3.61 13.67; 1.74 0.95 6.00; 3.10 7.53 7.86; 1.74 0.94 9.82; 3.13 7.52 11.78; 1.74 0.99 13.64"}, "run_times": ["structure search with the learned potential PET-MAD and D3 (120 atoms): 169 s on 16 vCPUs (AMD EPYC).", "r²SCAN+rVV10 relaxation of the stack in our DFT code (120 atoms): 448 s on 16 vCPUs (AMD EPYC).", "r²SCAN+rVV10 gating of the stack with frozen ions in our DFT code (120 atoms): 501 s on 32 vCPUs (AMD EPYC).", "r²SCAN+rVV10 gating of the stack with relaxed ions in our DFT code (120 atoms): 2,346 s on 60 vCPUs (Intel Xeon).", "r²SCAN+rVV10 dielectric response of the bulk crystal in our DFT code (20 atoms): 73 s on 16 vCPUs (AMD EPYC)."]}